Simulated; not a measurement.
{"formula": "BiSb2As", "space_group": "R3m", "property": "one free layer's structure and bands, and the energy to peel it off the crystal", "method": {"name": "r²SCAN+rVV10", "program": "dft", "known_error": "In our tests its exfoliation energies lay within the wide scatter of measurements for three crystals and 35% under the one measurement for a fourth, the gaps of 11 monolayers were on average a fifth narrower than tunnelling spectra give on a substrate (which itself narrows them), and the ionisation energies of three dichalcogenides were within 0.15 eV of the usual values on a substrate, so that with the narrow gaps their affinities came out 0.4 to 0.6 eV too large, while wide-gap BN's ionisation energy was 1.5 eV too small."}, "notes": ["A layer's two faces differ, and the crystal's layers all point one way, so the free layer's energy includes that of the field across it, which the crystal lacks.", "The layer is polar, so its ionisation energies and affinities are for its lower face and then its upper one, by the heights in its structure.", "The layer's values leave out spin–orbit coupling, which can narrow a gap by up to about 1 eV, and move its edges, where they have Bi or Sb states.", "The layer was relaxed with about 14 Å of vacuum between its images, keeping its symmetry, and wasn't tested for distortions or unstable vibrations. Its cell is converged to about 0.3% by its stress, with any steps made between relaxations in fixed cells.", "The space group and the ground state are the bulk crystal's, as are the sizes of the errors in the later notes, though their warnings about the method hold for the layer too."], "caution": "Some of these results are doubtful; see the notes after them.", "structure": {"free_layer": {"layer_group_in_its_standard_setting": "p3m1", "cell": {"a": 4.112, "b": 4.112, "gamma": 120.0}, "columns": ["element", "x", "y", "height_Å"], "atoms": [["Bi", 0.0, 0.0, -2.651], ["Sb", 0.3333, 0.6667, -0.955], ["Sb", 0.0, 0.0, 2.651], ["As", 0.6667, 0.3333, 1.271]], "relaxed_in": "r²SCAN+rVV10"}, "bulk_crystal": {"cell": {"a": 4.134, "c": 24.979}, "sites": [["Bi", "3a", 0, 0, 0], ["Sb", "3a", 0, 0, 0.2111], ["Sb", "3a", 0, 0, 0.4015], ["As", "3a", 0, 0, 0.8227]], "relaxed_in": "r²SCAN+rVV10", "starting_structure": "a calculated one from the Alexandria database"}}, "values": {"exfoliation_energy_meV_per_Å2": 25.6, "exfoliation_energy_meV_per_atom": 95, "exfoliation_energy_from_a_better_stacking_meV_per_Å2": 28.0, "layer_band_gap_eV": 0.33, "layer_gap_is_direct": false, "layer_least_direct_gap_eV": 0.67, "layer_valence_top_at": "a point 0.2 of the way from Γ to K", "layer_conduction_bottom_at": "a point 0.7 of the way from Γ to M", "layer_ionisation_energy_eV": [3.74, 4.32], "layer_electron_affinity_eV": [3.41, 3.99], "layer_step_in_vacuum_level_eV": 0.58, "layer_magnetic_order": "none", "layer_thickness_between_outermost_nuclei_Å": 5.3, "layer_strain_when_freed_percent": -0.5, "layer_spacing_in_the_crystal_Å": 8.33, "shortest_contact_between_layers_Å": 3.88}, "ground_state": {"method": "r²SCAN+rVV10", "program": "dft", "energy_above_hull_meV_per_atom": 76, "magnetic_order": "none"}, "notes_on_the_results": {"notes": ["By an estimate from runs of rigid layers, the crystal would gain 2.4 meV/Å² by sliding its layers to another stacking.", "Where the edges lie is less sure than the gap, since other valleys may come close.", "The layer's gap in HSE06 isn't given, since that is set up only for a layer with a gap of its own whose two faces' vacuum levels differ by under 0.5 eV.", "In the DFT code's r²SCAN+rVV10, with no dipole correction, the layer's gap is 0.19 eV with spin–orbit coupling and 0.34 eV without. The gaps alone don't show whether it has inverted the bands. Without the dipole correction, the field of the layer's images can move both these results, so neither can be set against the 0.33 eV that it has with that correction.", "The gap with spin–orbit coupling isn't given as a value, since its run lacks a dipole correction.", "The shortest contact between the crystal's layers is Bi–Sb, which may be partly a chemical bond, unlike those in the van der Waals crystals of our tests."]}, "run_times": {"this_property": ["r²SCAN+rVV10 single point, 7 runs (4 atoms): from 7 s (64 k-points, cell with vacuum) to 54 s (1,568 k-points) on 4 vCPUs (AMD EPYC), summing to 3.7 min.", "r²SCAN+rVV10 single point (4 atoms, 1,568 k-points): 23 s on 16 vCPUs (AMD EPYC).", "r²SCAN+rVV10 relaxation in a fixed cell, 3 runs (4 atoms, 196 k-points, cell with vacuum, 5 steps): 8 to 11 s each on 16 vCPUs (AMD EPYC), summing to 27 s.", "r²SCAN+rVV10 single point with band energies, 12 runs (4 atoms, 64 k-points, cell with vacuum): from 9 s (bands at 31 k-points) to 19 s (bands at 73 k-points) on 4 vCPUs (AMD EPYC), summing to 2.4 min.", "r²SCAN+rVV10+SOC single point with band energies, 2 runs (4 atoms, 72 k-points, cell with vacuum): 10 s (bands at 11 k-points) and 16 s (with a search for the band edges over many further k-points) on 16 vCPUs (AMD EPYC).", "Together these used 45 vCPU-minutes."]}}